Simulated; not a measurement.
{"material": "amorphous GeO₂", "defect": "Ir in place of Ge", "method": "These results are calculated by density functional theory, in the hybrid HSE06 unless a key names another functional. The film is modelled by 6 periodic cells, with no surface, which were chosen from 11 for a low energy and a wide gap. First the learned potential PET-MAD-S 1.6 quenched them from the melt at about 60 K/ps, with springs to keep hot anions from pairing. r²SCAN then aged each by keeping whichever of over 100 local disturbances lowered it, and r²SCAN+rVV10 relaxed it to zero stress. Plain r²SCAN then relaxed its atoms once more. Each site is a random Ge atom of a cell. The film only relaxes about the defect, and isn't melted or annealed with it, so an impurity that was there during growth may be bonded otherwise. Our plane-wave PAW DFT code relaxed each charge at fixed volume and spin, first in r²SCAN (500 eV) from distorted starts and from the neighbouring charges' structures, and then in HSE06 (450 eV) from the best of those, at the k-point (¼, ¼, ¼), with Γ too for the band edges. Spin–orbit coupling and zero-point motion are left out. Charged cells have Kumagai and Oba's correction, and vertical levels that of Gake et al., both in our own code, with the film's dielectric constants from perturbation theory in r²SCAN, at Γ in one to three of its cells.", "known_error": "In our tests, mostly on vacancies, H and main-group guests in oxides and nitrides, a site's thermodynamic level in HSE06 moved by 0.05 eV in VASP at the same structures (root mean square), by 0.2 in a cell four times as large, and by 0.2 with 60% more starts, which moved a mean of six sites by 0.1. Most hardly moved, and a few by 1 eV or more. Those starts moved HSE06's vertical levels by 0.4 eV, and formation energies in both HSE06 and r²SCAN by 0.2, apart from two sites in Si₃N₄. Where we compared them, HSE06's gaps of such cells lay from about 1.5 eV under measured ones (SiO₂ and AlN) to about 1 over (Nb₂O₅), so whether a level near an edge is in a real film's gap isn't settled.", "check_against_measurements": "In HSE06, eleven vertical levels in amorphous oxides were 0.9 eV from measured absorption, photoemission and detrapping energies (root mean square), which misses our bar of 0.6, though an absorption also has the attraction that these leave out. The error in a change was 1.2 eV, against 2.1 for predicting none. HSE06's thermodynamic levels in two silicate glasses failed against redox potentials in melts: under 80% of pairs were in order, and changes were worse than predicting none. A melt compensates each charge and these cells don't, and the errors follow the defect's charge, by about 1 eV for each unit.", "definitions": "A level is the Fermi level at which two relaxed charges are equal in energy, whatever barrier lies between them. A vertical level keeps the atoms of its first charge, and has no attraction between electron and hole. Each method's edges are its own highest filled and lowest empty levels of the same cell with nothing added. They can be tail states, and they and the film's own traps can lie on the miscoordinated atoms that a fast quench leaves. U is the level at which a charge gains an electron less that at which it loses one. It is given only at sites where every carrier is on or beside the defect, and the spin on the Ir changes in both steps with no bond between anions made or broken, so its mean needn't be the difference of the mean levels. A carrier counts as spread if under about half of it lies in a sphere of 15 atoms' volume. So small a cell can't hold a shallow, hydrogen-like state. A state with no unpaired electron is spin-restricted. Each method has its own state of each charge, which is the lowest that it found, except that one with a spread carrier has to be 0.7 eV lower to count, and one with a carrier trapped elsewhere 0.5 eV. Charges that weren't tried can be lower, as the film itself can trap further carriers. A bond is any contact within 0.45 Å of the covalent radii's sum that no third atom bridges at over 80°. Formation energies have the Fermi level at the method's own valence edge, and exchange atoms with fcc Ir and Ge. They leave out what the glass itself gained, where undoing the defect shows a gain. If the Ir held all the change, its formal valence would be the charge plus 4. An atom's spin or share is that in its Voronoi cell.", "charges_tried": ["+1", "0", "−1", "−2"], "charges_left_out_as_too_large_for_the_cell": ["−3"], "site": "1 of 6", "place_angstrom": [0.64, 10.19, 10.14], "bonds_of_the_Ge_that_was_there_in_r2scan": "O at 1.73, O at 1.75, O at 1.75, O at 1.75 Å", "the_host_cells_atoms_by_number_of_bonds_in_r2scan": {"Ge": {"4": 36}, "O": {"2": 72}}, "structure_before_relaxing_made_from_the_r2scan_host": {"lattice_angstrom": [[11.444, -0.068, -0.373], [-0.068, 12.42, 0.459], [-0.373, 0.459, 12.699]], "positions_angstrom": {"Ge1": [3.76, 1.46, 8.54], "Ge2": [9.76, 11.11, 5.65], "Ge3": [7.08, 12.01, 9.67], "Ge4": [5.91, 4.74, 8.58], "Ge5": [6.96, 0.12, 1.42], "Ge6": [3.32, 8.8, 7.38], "Ge7": [0.88, 7.41, 3.14], "Ge8": [10.49, 8.45, 7.55], "Ge9": [5.76, 1.45, 11.22], "Ge10": [6.03, 5.96, 5.7], "Ge11": [4.54, 4.21, 11.34], "Ge12": [0.27, 11.69, 3.42], "Ge13": [8.16, 3.76, 5.12], "Ge14": [1.44, 3.83, 12.11], "Ge15": [4.86, 7.42, 12.42], "Ge16": [2.68, 9.98, 2.54], "Ge17": [5.54, 9.24, 9.69], "Ge18": [11.09, 4.19, 6.23], "Ge19": [-0.17, 1.21, 6.78], "Ge20": [9.24, 10.26, 10.93], "Ge21": [9.39, 7.96, 2.38], "Ge22": [6.57, 2.08, 7.36], "Ge23": [7.41, 10.18, 3.67], "Ge24": [11.04, 1.77, 0.88], "Ge25": [1.26, 6.89, 6.11], "Ge26": [7.54, 7.35, 8.1], "Ge27": [8.21, 2.91, 2.11], "Ge28": [0.89, 6.27, 0.23], "Ge29": [9.81, 11.58, 0.73], "Ge30": [2.2, 9.34, 12.5], "Ge31": [4.9, 8.51, 4.62], "Ge32": [7.41, 5.89, 1.35], "Ge33": [0.74, 2.91, 9.08], "Ge34": [9.13, 7.42, 12.09], "Ge35": [1.94, 11.64, 7.79], "O36": [2.0, 11.35, 3.38], "O37": [0.73, 11.54, 9.04], "O38": [10.75, 7.72, 3.42], "O39": [8.85, 8.56, 10.79], "O40": [8.56, 11.0, 12.35], "O41": [9.99, 7.98, 0.74], "O42": [-0.13, 2.69, 5.87], "O43": [2.2, 10.05, 10.9], "O44": [10.34, 1.03, 12.32], "O45": [4.0, 8.82, 8.98], "O46": [7.2, 0.84, 10.44], "O47": [-0.19, 7.68, 6.62], "O48": [9.27, 7.39, 8.2], "O49": [3.12, 3.36, 11.92], "O50": [4.82, 2.18, 7.36], "O51": [8.93, 3.19, 3.67], "O52": [0.53, 3.16, 10.78], "O53": [8.59, 9.48, 2.59], "O54": [8.43, 6.52, 2.62], "O55": [9.79, 12.65, 6.44], "O56": [5.65, 8.4, 11.22], "O57": [6.99, 0.42, 7.7], "O58": [0.75, 5.27, 5.72], "O59": [0.22, 4.37, 8.26], "O60": [11.0, 10.74, 1.7], "O61": [6.97, 1.68, 2.2], "O62": [11.59, 8.7, 8.89], "O63": [5.23, 5.09, 7.0], "O64": [6.9, 4.88, 4.66], "O65": [10.4, 6.26, 11.86], "O66": [4.81, 5.71, 12.12], "O67": [1.22, 12.79, 6.71], "O68": [9.61, 2.77, 1.06], "O69": [6.83, 8.86, 8.59], "O70": [6.88, 6.09, 9.13], "O71": [2.57, 7.23, 7.22], "O72": [4.83, 6.77, 4.71], "O73": [4.55, 9.16, 6.2], "O74": [8.69, -0.15, 1.33], "O75": [0.0, 0.98, 2.76], "O76": [1.9, 7.39, 4.55], "O77": [6.58, 8.83, 4.34], "O78": [4.05, 9.3, 3.34], "O79": [2.1, 10.03, 7.13], "O80": [0.99, 2.8, 0.84], "O81": [7.37, 2.39, 5.86], "O82": [7.71, 6.5, 12.42], "O83": [2.35, 2.47, 8.58], "O84": [0.73, 8.37, 12.38], "O85": [6.99, 3.35, 8.51], "O86": [9.37, 4.56, 6.12], "O87": [4.39, 1.25, 10.16], "O88": [9.79, 9.9, 6.9], "O89": [6.29, 11.24, 2.87], "O90": [8.56, 11.1, 9.56], "O91": [7.15, 7.08, 6.42], "O92": [11.1, 10.93, 4.53], "O93": [5.89, 3.14, 11.66], "O94": [1.48, 8.75, 2.23], "O95": [4.52, 4.48, 9.6], "O96": [3.01, 10.24, 0.84], "O97": [10.94, 10.61, 10.99], "O98": [3.29, 8.02, 12.79], "O99": [8.21, 11.12, 4.89], "O100": [0.92, 6.08, 1.99], "O101": [5.96, 0.07, 0.0], "O102": [3.44, 12.25, 8.41], "O103": [5.73, 10.94, 10.03], "O104": [7.15, 4.21, 1.62], "O105": [1.58, 5.57, 12.19], "O106": [-0.32, 1.65, 8.48], "O107": [6.05, 6.98, 1.27], "Ir108": [0.64, 10.19, 10.14]}}, "gap_in_hse06_ev": 5.41, "gap_in_r2scan_ev": 4.13, "levels": [{"charges": "+1/0", "above_valence_edge_in_hse06_ev": 2.62, "below_conduction_edge_in_hse06_ev": 2.79, "above_valence_edge_in_r2scan_ev": 1.63}, {"charges": "0/−1", "above_valence_edge_in_hse06_ev": 3.33, "below_conduction_edge_in_hse06_ev": 2.08, "above_valence_edge_in_r2scan_ev": 2.45}, {"charges": "−1/−2", "above_valence_edge_in_hse06_ev": 4.39, "below_conduction_edge_in_hse06_ev": 1.01, "above_valence_edge_in_r2scan_ev": 3.59}], "vertical_levels": [{"from_charge": "+1", "to_charge": "0", "above_valence_edge_in_hse06_ev": 4.04, "below_conduction_edge_in_hse06_ev": 1.37}, {"from_charge": "0", "to_charge": "+1", "above_valence_edge_in_hse06_ev": 1.57, "below_conduction_edge_in_hse06_ev": 3.83}, {"from_charge": "0", "to_charge": "−1", "above_valence_edge_in_hse06_ev": 5.33, "below_conduction_edge_in_hse06_ev": 0.08}, {"from_charge": "−1", "to_charge": "0", "above_valence_edge_in_hse06_ev": 1.77, "below_conduction_edge_in_hse06_ev": 3.64}, {"from_charge": "−1", "to_charge": "−2", "above_valence_edge_in_hse06_ev": 5.55, "below_conduction_edge_in_hse06_ev": -0.14, "notes_on_hse06": ["Here it lies within the conduction band."]}, {"from_charge": "−2", "to_charge": "−1", "above_valence_edge_in_hse06_ev": 3.36, "below_conduction_edge_in_hse06_ev": 2.05}], "u_by_charge_in_hse06_ev": {"0": 0.71, "−1": 1.06}, "states_in_hse06": [{"charge": "+1", "unpaired_electrons": 0, "carriers": "on or beside the defect", "lowest_of_the_charges_tried_at_fermi_levels": "below 2.62 eV", "formation_energy_in_r2scan_ev": 3.48, "correction_included_in_hse06_ev": 0.35, "bonds_of_the_added_Ir": "O at 1.81, O at 1.82, O at 1.83, O at 1.92, O at 2.12 Å", "other_minima": [{"uncorrected_energy_over_this_in_hse06_ev": 0.12, "unpaired_electrons": 2}, {"uncorrected_energy_over_this_in_hse06_ev": 0.97, "unpaired_electrons": 4}], "unpaired_electrons_tried_in_either_method": [0, 2, 4], "starts": {"HSE06": 5, "r²SCAN": 15}, "largest_force_ev_per_angstrom": 0.017, "relaxed_positions_of_atoms_that_moved_over_0.15_angstrom": {"Ge7": [0.98, 7.47, 2.93], "Ge16": [2.85, 10.14, 2.67], "Ge21": [9.46, 8.09, 2.27], "Ge22": [6.42, 2.0, 7.32], "Ge28": [0.87, 6.34, -0.03], "Ge30": [2.35, 9.35, 12.9], "Ge31": [4.99, 8.5, 4.76], "Ge35": [1.83, 11.44, 7.96], "O37": [0.59, 11.11, 9.14], "O38": [10.93, 8.0, 3.19], "O41": [10.0, 8.06, 0.61], "O42": [-0.01, 2.63, 5.95], "O43": [2.33, 10.14, 11.21], "O47": [-0.11, 7.79, 6.47], "O50": [4.67, 2.05, 7.33], "O54": [8.61, 6.61, 2.58], "O57": [6.84, 0.34, 7.64], "O62": [11.66, 8.39, 8.93], "O65": [10.38, 6.42, 11.6], "O66": [4.81, 5.67, 12.27], "O67": [1.1, 12.59, 6.87], "O70": [7.08, 5.97, 9.07], "O71": [2.59, 7.17, 7.07], "O73": [4.74, 9.02, 6.4], "O76": [1.91, 7.27, 4.37], "O78": [3.94, 9.46, 3.78], "O81": [7.22, 2.36, 5.84], "O84": [0.84, 8.51, 12.21], "O85": [6.86, 3.21, 8.53], "O86": [9.35, 4.4, 6.16], "O88": [9.96, 9.98, 6.93], "O94": [1.84, 8.77, 2.04], "O95": [4.59, 4.63, 9.66], "O96": [3.39, 10.32, 1.01], "O98": [3.29, 7.92, 12.98], "O100": [0.9, 6.22, 1.73], "O102": [3.25, 12.15, 8.64], "O105": [1.54, 5.62, 11.97], "Ir108": [0.71, 9.76, 10.5]}}, {"charge": "0", "unpaired_electrons": 1, "carriers": "on or beside the defect", "lowest_of_the_charges_tried_at_fermi_levels": "above 2.62 eV and below 3.33 eV", "formation_energy_in_r2scan_ev": 5.11, "bonds_of_the_added_Ir": "O at 1.90, O at 1.90, O at 1.91, O at 1.95, O at 2.11 Å", "atoms_with_most_spin": [{"atom": "Ir108", "spin": 0.62}, {"atom": "O43", "spin": 0.19, "from_the_added_atom_angstrom": 1.9, "bonds": "Ge at 1.77, Ir at 1.91 Å"}], "other_minima": [{"uncorrected_energy_over_this_in_hse06_ev": 0.16, "unpaired_electrons": 1}, {"uncorrected_energy_over_this_in_hse06_ev": 0.77, "unpaired_electrons": 3}], "unpaired_electrons_tried_in_either_method": [1, 3, 5], "starts": {"HSE06": 3, "r²SCAN": 16}, "largest_force_ev_per_angstrom": 0.024, "relaxed_positions_of_atoms_that_moved_over_0.15_angstrom": {"Ge1": [3.63, 1.37, 8.59], "Ge7": [0.99, 7.49, 2.94], "Ge16": [2.85, 10.13, 2.77], "Ge19": [-0.21, 1.1, 6.91], "Ge21": [9.47, 8.09, 2.25], "Ge22": [6.39, 1.96, 7.32], "Ge28": [0.93, 6.36, -0.01], "Ge30": [2.39, 9.5, 12.89], "Ge31": [4.99, 8.47, 4.79], "Ge34": [9.13, 7.52, 11.97], "Ge35": [1.81, 11.4, 7.96], "O37": [0.53, 10.92, 9.0], "O38": [10.92, 8.0, 3.2], "O41": [10.02, 8.08, 0.6], "O42": [-0.1, 2.59, 6.01], "O43": [2.26, 10.39, 11.38], "O47": [-0.17, 7.79, 6.42], "O48": [9.24, 7.32, 8.05], "O50": [4.64, 1.95, 7.29], "O54": [8.64, 6.59, 2.55], "O57": [6.88, 0.32, 7.66], "O59": [0.09, 4.26, 8.35], "O62": [11.56, 8.27, 8.86], "O65": [10.44, 6.43, 11.62], "O67": [1.14, 12.62, 6.91], "O70": [6.94, 5.96, 9.04], "O73": [4.81, 8.86, 6.48], "O76": [1.88, 7.2, 4.4], "O78": [3.83, 9.48, 4.0], "O79": [2.31, 10.02, 7.01], "O81": [7.21, 2.32, 5.84], "O84": [0.95, 8.48, 12.2], "O85": [6.78, 3.2, 8.51], "O86": [9.31, 4.39, 6.17], "O94": [1.83, 8.8, 2.09], "O96": [3.51, 10.34, 1.18], "O98": [3.36, 8.05, 13.02], "O100": [0.93, 6.23, 1.74], "O102": [3.19, 12.12, 8.74], "O105": [1.58, 5.59, 12.03], "O106": [-0.29, 1.49, 8.62], "Ir108": [0.77, 9.64, 10.45]}}, {"charge": "−1", "unpaired_electrons": 2, "carriers": "on or beside the defect", "lowest_of_the_charges_tried_at_fermi_levels": "above 3.33 eV and below 4.39 eV", "formation_energy_in_r2scan_ev": 7.56, "correction_included_in_hse06_ev": 0.13, "bonds_of_the_added_Ir": "O at 1.79, O at 1.91, O at 1.96, O at 2.01, Ge at 2.40 Å", "atoms_with_most_spin": [{"atom": "Ir108", "spin": 1.1}, {"atom": "O62", "spin": 0.56, "from_the_added_atom_angstrom": 1.8, "bonds": "Ir at 1.79, Ge at 2.02 Å"}, {"atom": "O97", "spin": 0.21, "from_the_added_atom_angstrom": 1.9, "bonds": "Ge at 1.77, Ir at 1.91 Å"}], "other_minima": [{"uncorrected_energy_over_this_in_hse06_ev": 0.25, "unpaired_electrons": 0}, {"uncorrected_energy_over_this_in_hse06_ev": 0.76, "unpaired_electrons": 0}, {"uncorrected_energy_over_this_in_hse06_ev": 1.07, "unpaired_electrons": 2}], "unpaired_electrons_tried_in_either_method": [0, 2, 4], "starts": {"HSE06": 4, "r²SCAN": 23}, "largest_force_ev_per_angstrom": 0.028, "relaxed_positions_of_atoms_that_moved_over_0.15_angstrom": {"Ge1": [3.55, 1.46, 8.6], "Ge2": [9.64, 11.23, 5.54], "Ge4": [5.83, 4.69, 8.39], "Ge5": [6.97, 0.05, 1.24], "Ge6": [3.21, 8.41, 7.87], "Ge7": [0.87, 7.43, 3.35], "Ge8": [10.25, 8.65, 7.38], "Ge10": [6.03, 5.94, 5.54], "Ge13": [7.96, 3.52, 5.04], "Ge14": [1.54, 3.98, 12.22], "Ge15": [5.06, 7.45, 12.41], "Ge16": [2.7, 10.04, 2.88], "Ge17": [5.74, 9.09, 9.76], "Ge18": [10.84, 3.96, 6.46], "Ge19": [-0.27, 0.96, 7.17], "Ge20": [9.6, 10.39, 10.52], "Ge22": [6.27, 1.93, 7.19], "Ge23": [7.29, 10.3, 3.77], "Ge25": [1.13, 6.78, 6.34], "Ge26": [7.59, 7.22, 7.97], "Ge28": [1.03, 6.47, 0.34], "Ge29": [9.93, 11.64, 0.52], "Ge30": [2.52, 9.48, 12.67], "Ge31": [4.88, 8.59, 5.04], "Ge32": [7.58, 5.82, 1.3], "Ge33": [0.59, 2.81, 9.31], "Ge34": [9.24, 7.66, 12.14], "Ge35": [1.93, 11.17, 8.27], "O36": [1.96, 11.54, 3.36], "O37": [-0.76, 9.69, 9.14], "O38": [10.71, 7.72, 3.57], "O39": [9.1, 8.71, 10.78], "O40": [8.89, 11.12, 11.99], "O41": [9.94, 8.15, 0.88], "O42": [-0.03, 2.45, 6.28], "O43": [2.54, 10.37, 11.2], "O44": [10.54, 1.12, 12.3], "O45": [4.23, 8.37, 9.31], "O46": [7.13, 0.83, 10.29], "O47": [0.12, 8.12, 6.8], "O48": [9.32, 7.29, 7.95], "O49": [3.2, 3.53, 11.97], "O50": [4.52, 2.01, 7.26], "O51": [8.85, 3.0, 3.65], "O52": [0.57, 3.24, 10.98], "O53": [8.34, 9.26, 2.85], "O54": [8.58, 6.37, 2.61], "O55": [9.66, 12.56, 6.67], "O56": [5.99, 8.49, 11.38], "O57": [6.77, 0.32, 7.58], "O58": [0.25, 5.3, 6.04], "O59": [-0.18, 4.16, 8.52], "O61": [7.0, 1.59, 2.05], "O62": [13.18, 8.46, 8.86], "O63": [5.18, 5.08, 6.81], "O64": [6.87, 4.79, 4.55], "O65": [10.57, 6.55, 11.93], "O66": [5.0, 5.8, 11.89], "O67": [0.91, 12.22, 7.31], "O69": [7.02, 8.72, 8.63], "O70": [6.94, 5.92, 8.94], "O71": [2.49, 6.84, 7.41], "O72": [5.08, 6.93, 4.47], "O73": [4.6, 8.39, 6.72], "O74": [8.66, -0.15, 0.97], "O76": [1.81, 7.05, 4.75], "O77": [6.4, 9.44, 4.95], "O78": [3.81, 9.56, 4.1], "O79": [2.62, 9.97, 7.22], "O80": [1.1, 2.92, 0.95], "O81": [6.94, 2.23, 5.62], "O82": [7.91, 6.58, 12.41], "O83": [2.18, 2.53, 8.64], "O84": [0.98, 8.6, 12.6], "O85": [6.77, 3.2, 8.29], "O86": [9.11, 4.07, 6.23], "O87": [4.31, 1.49, 10.16], "O88": [9.35, 9.69, 6.29], "O89": [6.26, 11.18, 2.67], "O90": [8.62, 11.23, 9.33], "O91": [7.23, 6.97, 6.29], "O92": [11.09, 11.17, 4.56], "O94": [1.45, 8.88, 2.65], "O96": [3.35, 10.11, 1.26], "O97": [11.27, 10.9, 10.8], "O98": [3.5, 8.05, 12.79], "O99": [8.26, 11.53, 4.53], "O100": [0.98, 6.23, 2.09], "O102": [3.2, 12.2, 8.83], "O103": [5.8, 10.82, 9.91], "O104": [7.25, 4.15, 1.5], "O105": [1.67, 5.71, 12.31], "O106": [-0.34, 1.38, 8.88], "O107": [6.18, 6.86, 1.29], "Ir108": [1.0, 9.92, 10.09]}}, {"charge": "−2", "unpaired_electrons": 1, "carriers": "on or beside the defect", "lowest_of_the_charges_tried_at_fermi_levels": "above 4.39 eV", "formation_energy_in_r2scan_ev": 11.15, "correction_included_in_hse06_ev": 0.81, "bonds_of_the_added_Ir": "O at 1.89, O at 1.97, O at 2.00, O at 2.01, Ge at 2.31 Å", "atoms_with_most_spin": [{"atom": "Ir108", "spin": 0.63}, {"atom": "O62", "spin": 0.23, "from_the_added_atom_angstrom": 1.9, "bonds": "Ge at 1.84, Ir at 1.89 Å"}], "unpaired_electrons_tried_in_either_method": [1, 3], "starts": {"HSE06": 1, "r²SCAN": 17}, "largest_force_ev_per_angstrom": 0.02, "relaxed_positions_of_atoms_that_moved_over_0.15_angstrom": {"Ge1": [3.54, 1.45, 8.6], "Ge2": [9.67, 11.2, 5.54], "Ge4": [5.84, 4.71, 8.39], "Ge5": [6.97, 0.04, 1.25], "Ge6": [3.11, 8.39, 7.96], "Ge7": [0.85, 7.43, 3.36], "Ge8": [10.3, 8.63, 7.39], "Ge10": [6.03, 5.99, 5.55], "Ge13": [7.94, 3.55, 5.04], "Ge14": [1.52, 4.0, 12.21], "Ge15": [5.06, 7.46, 12.4], "Ge16": [2.69, 10.03, 2.89], "Ge17": [5.74, 9.09, 9.76], "Ge18": [10.84, 3.94, 6.44], "Ge19": [-0.26, 0.94, 7.17], "Ge20": [9.64, 10.43, 10.51], "Ge21": [9.32, 7.88, 2.52], "Ge22": [6.27, 1.95, 7.2], "Ge23": [7.26, 10.28, 3.82], "Ge25": [1.14, 6.74, 6.34], "Ge26": [7.61, 7.24, 7.98], "Ge28": [1.03, 6.5, 0.34], "Ge29": [9.93, 11.65, 0.49], "Ge30": [2.53, 9.48, 12.65], "Ge31": [4.83, 8.63, 5.13], "Ge32": [7.57, 5.8, 1.25], "Ge33": [0.58, 2.82, 9.3], "Ge34": [9.22, 7.7, 12.14], "Ge35": [1.93, 11.14, 8.32], "O36": [1.97, 11.57, 3.31], "O37": [-0.73, 9.68, 9.13], "O38": [10.68, 7.67, 3.57], "O39": [9.11, 8.74, 10.78], "O40": [8.86, 11.14, 11.98], "O41": [9.86, 8.18, 0.9], "O42": [-0.04, 2.44, 6.27], "O43": [2.58, 10.37, 11.19], "O44": [10.53, 1.14, 12.28], "O45": [4.28, 8.31, 9.33], "O46": [7.11, 0.83, 10.28], "O47": [0.11, 8.07, 6.76], "O48": [9.34, 7.28, 7.96], "O49": [3.19, 3.55, 11.96], "O50": [4.53, 2.06, 7.29], "O51": [8.82, 3.02, 3.64], "O52": [0.55, 3.27, 10.96], "O53": [8.23, 9.13, 2.95], "O54": [8.59, 6.29, 2.57], "O55": [9.67, 12.54, 6.65], "O56": [6.0, 8.52, 11.4], "O57": [6.78, 0.34, 7.58], "O58": [0.24, 5.27, 5.99], "O59": [-0.17, 4.18, 8.49], "O61": [7.0, 1.57, 2.07], "O62": [13.22, 8.34, 8.86], "O63": [5.2, 5.08, 6.81], "O65": [10.55, 6.58, 11.95], "O66": [5.01, 5.8, 11.88], "O67": [0.95, 12.24, 7.33], "O69": [7.05, 8.73, 8.65], "O70": [6.95, 5.93, 8.94], "O71": [2.51, 6.77, 7.37], "O72": [5.1, 6.99, 4.48], "O73": [4.54, 8.34, 6.78], "O74": [8.67, -0.13, 0.96], "O76": [1.81, 7.02, 4.73], "O77": [6.32, 9.55, 5.05], "O78": [3.78, 9.56, 4.12], "O79": [2.64, 9.98, 7.23], "O80": [1.09, 2.94, 0.94], "O81": [6.92, 2.25, 5.62], "O82": [7.91, 6.57, 12.38], "O83": [2.17, 2.52, 8.66], "O84": [0.97, 8.63, 12.63], "O85": [6.79, 3.23, 8.29], "O86": [9.11, 4.07, 6.23], "O87": [4.28, 1.49, 10.18], "O88": [9.39, 9.66, 6.28], "O89": [6.28, 11.16, 2.67], "O90": [8.62, 11.23, 9.32], "O91": [7.24, 7.0, 6.3], "O92": [11.11, 11.16, 4.55], "O94": [1.37, 8.94, 2.71], "O96": [3.36, 10.07, 1.28], "O97": [11.25, 11.01, 10.77], "O98": [3.49, 8.03, 12.79], "O99": [8.29, 11.5, 4.52], "O100": [0.99, 6.25, 2.08], "O102": [3.25, 12.2, 8.78], "O103": [5.8, 10.83, 9.91], "O104": [7.23, 4.12, 1.45], "O105": [1.65, 5.73, 12.3], "O106": [-0.38, 1.41, 8.87], "O107": [6.19, 6.84, 1.27], "Ir108": [1.03, 9.92, 10.07]}}]}